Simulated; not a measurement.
{"formula": "Sr2Pt2Bi3", "space_group": "C2/m", "property": "plasma frequency and Fermi velocity", "method": {"name": "r²SCAN+rVV10", "program": "The DFT code and BoltzTraP2 26.3.1", "known_error": "In our tests on 28 metals, its plasma frequencies missed the measured ones by 13% in the median and were mostly too high, most of all in the magnets Fe and FeSn, at 1.7 and 2.6 times the measured."}, "notes": ["BoltzTraP2 interpolated the bands from 853 irreducible k-points. The sums over the Fermi surface are at 300 K, without spin–orbit coupling. The plasma frequency is Drude's, unscreened. All electrons are taken to have one mean free path λ, which isn't calculated. Correlations that make electrons heavier are left out."], "structure": {"cell": {"a": 11.304, "b": 4.474, "c": 7.95, "beta": 109.64}, "sites": [["Sr", "4i", 0.3488, 0, 0.1951], ["Pt", "4i", 0.3485, 0, 0.7524], ["Bi", "2a", 0, 0, 0], ["Bi", "4i", 0.1255, 0, 0.4492]], "relaxed_in": "r²SCAN+rVV10", "starting_structure": "a calculated one from the Alexandria database"}, "values": {"plasma_frequency_eV": 3.69, "rms_fermi_velocity_1e5_m_per_s": 5.04, "resistivity_times_mean_free_path_1e-16_ohm_m2": 19.8, "lowest_plasma_frequency_eV": 2.84, "highest_plasma_frequency_eV": 4.2, "resistivity_times_mean_free_path_along_best_axis_1e-16_ohm_m2": 17.0, "resistivity_times_mean_free_path_along_worst_axis_1e-16_ohm_m2": 28.6}, "ground_state": {"method": "r²SCAN+rVV10", "program": "dft", "energy_above_hull_meV_per_atom": 127, "magnetic_order": "none"}, "notes_on_the_results": {"notes": ["The plasma frequency is 4.20 eV at 17° from the normal to the ab plane, 3.89 along b and 2.84 at 17° from a, with a root mean square of 3.69. On their own k-mesh, these sums have 0.55 states per eV and atom at the Fermi level.", "The resistivity times λ is 17.0 × 10⁻¹⁶ Ω m² at 19° from the normal to the ab plane, 17.4 along b and 28.6 at 19° from a, with a harmonic mean of 19.8."]}, "run_times": {"this_property": ["r²SCAN+rVV10 single point with band energies, 5 runs (7 atoms, 240 k-points): from 12 s (bands at 128 k-points) to 23 s (bands at 853 k-points) on 16 vCPUs, summing to 80 s.", "BoltzTraP2, band interpolation and Boltzmann transport, 3 runs (7 atoms): from 4 s (4 bands, 128 irreducible k-points) to 6 s (5 bands, 853 irreducible k-points) on 4 vCPUs, summing to 16 s.", "Together these used 22 vCPU-minutes."]}}